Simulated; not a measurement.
{"formula": "LiUO3", "space_group": "R3c", "property": "dielectric response", "method": {"name": "r²SCAN+U (U = 1 eV on uranium) finite displacements for the vibrations and the Born charges, by forces and Berry phases, and HSE06 perturbation theory for the electronic permittivity, at 0 K, in its magnetic order", "program": "dft", "known_error": "In our tests of this method on magnetic insulators in which HSE06 gave a value, most of them with a U, the electronic permittivity was typically 5% from the measured one (12 crystals, whose mean errors reached 10%), and the static one typically 7% (15, many measured at room temperature, whose mean errors reached 21%)."}, "notes": ["Perturbation theory here doesn't take r²SCAN with spin, so the electronic permittivity is HSE06's, on the same structure.", "The indices and the reflectance, at normal incidence, hold well below the gap and above the vibrations, and the polarisability is by Clausius and Mossotti's relation. A single permittivity is a mean over directions, and the single index and the reflectance follow from the mean electronic permittivity. The principal indices are listed lowest first, and the birefringence is their spread.", "Tensors have x along a and y in the plane of a and b, and a Born tensor is that of the atom at its site's listed position, with a row for each direction of the field.", "The listed frequencies are harmonic, at Γ and transverse, with each degenerate set given once. Stability away from Γ wasn't calculated.", "The static permittivity is for a cell that keeps its shape, so it leaves out any part from a piezoelectric strain.", "The values leave out spin–orbit coupling.", "The remaining notes are on the crystal's structure and ground state.", "The ground state's moments on uranium are the spins alone, without the orbital moments that spin–orbit coupling brings. The real moments on uranium, and their order, may be quite different, or they may vanish.", "In our tests on UO₂, CeO₂ and CeF₃, the gap in r²SCAN+U was about 1 to 3 eV too narrow (against the measured gaps in Chen and Kaltsoyannis, J. Phys. Chem. C 126, 11426, 2022; Lukens et al., Chemical Science, 2023; and Itoh et al., Journal of Luminescence, 2009).", "With spin–orbit coupling a gap in r²SCAN+U is usually too narrow, so it needn't be nearer the real one than the gap without.", "r²SCAN+U can choose the wrong magnetic order, or give one to a crystal that really has none."], "values": {"static_permittivity": 24.7, "electronic_permittivity": 4.33, "ionic_permittivity": 20.4, "refractive_index": 2.08, "principal_refractive_indices": [2.058, 2.058, 2.125], "birefringence": 0.067, "reflectance_below_the_gap": 0.123, "electronic_polarisability_Å3_per_formula_unit": 8.04, "static_permittivity_tensor": [[15.1, 0, 0], [0, 15.1, 0], [0, 0, 44.1]], "electronic_permittivity_tensor": [[4.23, 0, 0], [0, 4.23, 0], [0, 0, 4.52]], "born_charges_e": [{"site": "Li", "mean": 1.1, "tensor": [[1.14, 0.03, 0], [-0.03, 1.14, 0], [0, 0, 1.03]]}, {"site": "U", "mean": 6.37, "tensor": [[6.17, 1.23, 0], [-1.23, 6.17, 0], [0, 0, 6.77]]}, {"site": "O", "mean": -2.49, "tensor": [[-1.42, 0, 0.01], [0.01, -3.45, -1.93], [0.03, -1.96, -2.6]]}], "infrared_active_frequencies_cm-1": [83, 164, 180, 196, 244, 262, 340, 400, 406, 418, 440, 470, 479], "permittivity_that_each_adds": [9.62, 0.95, 0.42, 0.31, 0.78, 0.0, 1.75, 0.18, 0.0, 2.61, 2.43, 0.39, 0.94], "other_optical_frequencies_cm-1": [68, 197, 368, 412, 752], "highest_polar_longitudinal_frequency_cm-1": 742}, "structure": {"cell": {"a": 5.431, "c": 15.048}, "sites": [["Li", "6a", 0, 0, 0], ["U", "6a", 0, 0, 0.2333], ["O", "18b", 0.0241, 0.3414, 0.3136]], "relaxed_in": "r²SCAN+U (U = 1 eV on uranium)", "starting_structure": "a calculated one from the Materials Project"}, "ground_state": {"method": "r²SCAN+U", "program": "dft", "energy_above_hull_meV_per_atom": 0, "magnetic_order": "antiferromagnetic"}, "notes_on_the_results": {"notes": ["Of the 20.4 that the ions add to the mean permittivity, 9.62 comes from the vibration at 83 cm⁻¹ (kinetic energy 71% Li and 29% O), 2.61 from that at 418 cm⁻¹ (95% O) and 2.43 from that at 440 cm⁻¹ (96% O). The polar vibrations' mean frequency, weighted by what each adds and taken over inverse squares, is 116 cm⁻¹.", "The lowest optical vibration's kinetic energy is 76% Li and 15% O, and the highest one's 100% O.", "For comparison, the crystal was relaxed again and calculated wholly in PBEsol, with a U of 4 eV on uranium. Its volume there is 0.2% smaller. Its gap on the k-mesh is then 3.33 eV. That gives a mean electronic permittivity of 4.78 and a static one of 26.8, with the lowest vibration at 60 cm⁻¹. That relaxation, and any run in PBEsol with phonons or Berry phases, count in this record's times, but not in its values."]}, "run_times": {"this_property": ["r²SCAN+U finite-difference Γ-point phonons with their ground state (10 atoms, 5×5×5 k-mesh, spin-polarised): 9.7 min on 16 vCPUs (AMD EPYC).", "r²SCAN+U single point with Berry-phase polarisation (10 atoms, 6×6×6 k-mesh, spin-polarised): 77 s on 4 vCPUs (AMD EPYC).", "r²SCAN+U single point with Berry-phase polarisation, 10 runs (10 atoms, 6×6×6 k-mesh, spin-polarised): 40 to 51 s each on 16 vCPUs (AMD EPYC), summing to 7.7 min.", "HSE06 single point (10 atoms, 50 k-points, spin-polarised): 73 s on 16 vCPUs (AMD EPYC).", "HSE06 DFPT permittivity and Born charges with their ground state (10 atoms, 50 k-points, spin-polarised): 8.9 min on 16 vCPUs (AMD EPYC).", "PBEsol+U single point, 5 runs (10 atoms, spin-polarised): from 8 s (50 k-points, light settings) to 45 s (7×7×7 k-mesh) on 4 vCPUs (AMD EPYC), summing to 99 s.", "PBEsol+U search for the lowest filling of the orbitals, 2 runs (10 atoms, 25 k-points, spin-polarised, light settings): 5 to 6 s each on 4 vCPUs (AMD EPYC).", "PBEsol+U relaxation (10 atoms, 108 k-points, spin-polarised, 5 steps): 52 s on 4 vCPUs (AMD EPYC).", "PBEsol+U single point with band energies, 2 runs (10 atoms, 7×7×7 k-mesh, spin-polarised): 20 s (bands at 66 k-points) and 22 s (bands at 89 k-points) on 16 vCPUs (AMD EPYC).", "PBEsol+U single point with band energies (10 atoms, 7×7×7 k-mesh, bands at 19 k-points, spin-polarised): 40 s on 4 vCPUs (AMD EPYC).", "PBEsol+U DFPT Γ-point phonons, permittivity and Born charges with their ground state (10 atoms, 108 k-points, spin-polarised): 2.9 min on 16 vCPUs (AMD EPYC).", "Together these used 8.6 vCPU-hours."]}}